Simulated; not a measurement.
{"formula": "C12H11N3O3", "space_group": "P-1", "property": "refractive index and optical absorption", "method": {"name": "r²SCAN+rVV10 by independent particles, moved to HSE06's gap, without excitons, local fields, phonons or spin–orbit coupling", "program": "dft", "known_error": "In our tests on three crystals of molecules or rare-gas atoms the refractive index was 6 to 9% too high, partly because their relaxed cells are denser than the measured ones."}, "notes": ["Local fields, which are strong in a molecule or a molecular ion, would lower the index most along its bonds, and can halve the birefringence, though they hardly changed a carbonate's.", "The onsets rest on HSE06's gap, which is too narrow in such crystals, and leave out excitons, which lower a real edge and so take back much of that error, or reverse it. In our two tests, that gap lay 0.3 and 0.4 eV above the measured edge of absorption.", "Coordinates of k are in the reciprocal axes of the conventional cell.", "The remaining notes are on the crystal's structure and ground state.", "In a crystal of molecules, the gap in r²SCAN+rVV10 was typically 35 to 45% narrower than by G₀W₀ in our tests."], "values": {"refractive_index_at_long_wavelengths": 1.83, "electronic_permittivity": 3.36, "refractive_index_at_589_nm": 1.91, "refractive_index_at_589_nm_by_polarisation": {"at 46° from a": 1.6, "at 33° from c": 1.87, "at 32° from b": 2.2}, "birefringence_at_long_wavelengths": 0.496, "birefringence_at_589_nm": 0.609, "abbe_number": 14, "onset_of_direct_absorption_at_1_per_μm_eV": 3.59, "onset_above_band_gap_eV": 0.09, "onset_of_direct_absorption_at_10_per_μm_eV": 3.65, "direct_absorption_at_589_nm_per_μm": 0, "efficiency_of_an_ideal_solar_cell_0.5_μm_thick_by_direct_absorption_percent": 0.9}, "structure": {"cell": {"a": 7.269, "b": 8.063, "c": 10.22, "alpha": 90.97, "beta": 106.62, "gamma": 112.47}, "sites": [["C", "2i", 0.0402, 0.1226, 0.3518], ["C", "2i", 0.171, 0.5403, 0.6998], ["C", "2i", 0.1819, 0.0436, 0.3266], ["C", "2i", 0.2166, 0.2848, 0.9008], ["C", "2i", 0.2209, 0.5926, 0.8512], ["C", "2i", 0.2339, 0.1638, 0.9936], ["C", "2i", 0.2282, 0.4545, 0.9452], ["C", "2i", 0.2636, 0.2136, 0.1316], ["C", "2i", 0.2577, 0.5012, 0.0841], ["C", "2i", 0.2766, 0.3825, 0.1779], ["C", "2i", 0.3666, 0.8914, 0.3379], ["C", "2i", 0.402, 0.9933, 0.2342], ["H", "2i", 0.0442, 0.8417, 0.7421], ["H", "2i", 0.0111, 0.4357, 0.6564], ["H", "2i", 0.0729, 0.9741, 0.6068], ["H", "2i", 0.1291, 0.2452, 0.428], ["H", "2i", 0.1872, 0.658, 0.6462], ["H", "2i", 0.1974, 0.2476, 0.7941], ["H", "2i", 0.2258, 0.0319, 0.9604], ["H", "2i", 0.2743, 0.4805, 0.6804], ["H", "2i", 0.269, 0.6341, 0.1164], ["H", "2i", 0.3072, 0.4205, 0.2866], ["H", "2i", 0.5012, 1.0085, 0.1706], ["O", "2i", 0.2565, 0.7463, 0.8993], ["O", "2i", 0.402, 0.2346, 0.66], ["O", "2i", 0.4062, 0.6794, 0.4753], ["N", "2i", 0.2304, 0.9208, 0.3932], ["N", "2i", 0.2832, 0.0908, 0.2272], ["N", "2i", 0.4622, 0.7716, 0.3879]], "relaxed_in": "r²SCAN+rVV10", "starting_structure": "a measured one from the Crystallography Open Database"}, "ground_state": {"method": "r²SCAN+rVV10", "program": "dft", "energy_above_hull_meV_per_atom": 323, "magnetic_order": "none"}, "notes_on_the_results": {"notes": ["Every transition is moved up by 0.91 eV, which makes the least direct gap 3.59 eV, as in HSE06. The band gap in HSE06 is 3.50 eV, and without phonons nothing is absorbed between the two.", "The transition across r²SCAN+rVV10's least direct gap, at a point near k = (0.51, −0.39, 0.11), is weak: its Kane energy 2|p|²/m is 0.21 eV, as a mean over polarisations. The first transition at that point whose mean Kane energy is 1 eV or more lies 1.67 eV higher. But absorption is strong just above that gap, so the transition across the least direct gap doesn't describe the edge.", "Some polarisation reaches 1 per μm at 3.59 eV, and at 3.78 eV all of them do, a spread of 0.18 eV. The first polarisation lies at 28° from b and the last at 43° from a, 88° apart.", "Up to 11 eV, the mean ε₂, smoothed by 0.1 eV, has 5 peaks, of which the lowest in energy and the most prominent are 4.4 at 3.9 eV, 2.9 at 5.1 eV, 2.6 at 5.6 eV and 2.8 at 6.2 eV.", "The remaining notes are on the crystal's structure and ground state.", "Its volume ends 8% smaller than in the measured structure from which it began. The calculation leaves out thermal and zero-point expansion."]}, "run_times": {"this_property": ["HSE06 single point with band energies (58 atoms, 18 k-points, bands at 7 k-points): 30 s on 32 vCPUs (Intel Xeon).", "r²SCAN+rVV10 single point with independent-particle optics (58 atoms, 48 k-points, 225 bands, k·p interpolation between the k-points): 39 s on 16 vCPUs (AMD EPYC).", "r²SCAN+rVV10 single point with independent-particle optics (58 atoms, 48 k-points, 1 k-point for the optics, 79 empty bands): 23 s on 16 vCPUs (AMD EPYC).", "Together these used 33 vCPU-minutes."]}}